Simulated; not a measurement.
{"formula": "ZrRh6Ge3P", "space_group": "P-6m2", "property": "electric field gradients and quadrupole couplings", "method": {"name": "r²SCAN", "program": "dft", "known_error": "In our tests on 74 crystals, 83 quadrupole couplings of various elements lay typically 10% from the measured ones, and within 25% four times in five, though small ones can be far off."}, "notes": ["The gradients are for atoms at rest. Vzz is the tensor's principal value of largest size. A coupling is the size of eQVzz/h, for the isotope's tabulated quadrupole moment Q (Stone, IAEA, INDC(NDS)-0833, 2021). A site's number counts its element's sites in the structure's order."], "caution": "Some of these results are doubtful; see the notes after them.", "structure": {"cell": {"a": 7.023, "c": 3.788}, "sites": [["Zr", "1a", 0, 0, 0], ["Rh", "3j", 0.527, 0.473, 0], ["Rh", "3k", 0.1996, 0.8004, 0.5], ["Ge", "3k", 0.8056, 0.1944, 0.5], ["P", "1c", "1/3", "2/3", 0]], "relaxed_in": "r²SCAN", "starting_structure": "a calculated one, made by putting other elements into a structure from the Materials Project or the Crystallography Open Database and relaxing it with the learned potential PET-OMat"}, "values": {"sites": {"Zr": {"Vzz_1e21_V_per_m2": -3.82, "asymmetry": 0.0, "isotope": "91Zr", "quadrupole_coupling_size_MHz": 16.2, "highest_NQR_line_MHz": 4.87}, "Rh1": {"Vzz_1e21_V_per_m2": 4.19, "asymmetry": 0.17}, "Rh2": {"Vzz_1e21_V_per_m2": -4.66, "asymmetry": 0.74}, "Ge": {"Vzz_1e21_V_per_m2": 9.29, "asymmetry": 0.63, "Vzz_axis": "at right angles to c", "isotope": "73Ge", "quadrupole_coupling_size_MHz": 44.1, "highest_NQR_line_MHz": 7.1}, "P": {"Vzz_1e21_V_per_m2": -0.11, "asymmetry": 0.0}}}, "ground_state": {"method": "r²SCAN", "program": "dft", "energy_above_hull_meV_per_atom": 32, "magnetic_order": "none"}, "notes_on_the_results": {"notes": ["By Löwdin's projections, Ge's p orbital along the axis of Vzz holds 0.86 electrons, and the two across it 1.00 each on average. These counts move charge from anions to cations, so they compare only between sites with like neighbours, and to about 0.03 electron. In our tests an imbalance of under 0.2 electron followed the gradient poorly.", "At Zr, Rh1, Rh2 and P, a coarser mesh of k-points may change the gradient by up to a quarter, or by 0.04 × 10²¹ V/m² where it is small."]}, "run_times": {"this_property": ["r²SCAN single point with electric field gradients, 2 runs (11 atoms): 36 s (637 k-points) and 62 s (1,377 k-points) on 4 vCPUs (AMD EPYC).", "r²SCAN single point (11 atoms, 637 k-points): 32 s on 4 vCPUs (AMD EPYC).", "Together these used 8.7 vCPU-minutes."]}}